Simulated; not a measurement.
{"guest": "In", "face": "CoSi₂(110)", "about": "In in place of Co, from the face inwards. That bears on whether it gathers at the face of a growing film of CoSi2, or is buried in it. The face was cut from the crystal with a = 5.35 Å, with Co and Si outermost.", "method": "Plane-wave PAW DFT in VASP 6.6.1, with its usual datasets at 450 eV. rev-vdW-DF2 made the structures, from the proposals of the learned potential PET-MAD. RPBE, BEEF-vdW and r²SCAN+rVV10 are single points on those, with all lengths scaled to each one's own lattice. The face is an ideal one, in a small cell with no other defect, and energies are electronic unless they say otherwise. The slab is Co24Si48, 9.5 Å thick with its lowest 24 atoms held, in a cell of 0.81 nm² by 23 Å. Its k-mesh is 2×2 shifted for structures and 4×4 shifted for energies, which are extrapolated from a Gaussian smearing of 0.2 eV, and have a dipole correction. The slab's runs have no spin, and each state was tested for a magnet from one start in rev-vdW-DF2. Against rev-vdW-DF2's, lengths are +0.7% in RPBE, +0.2% in BEEF-vdW, -0.7% in r²SCAN+rVV10. The guest is counted from InH3 less 3/2 H2, in the gas, and the atom that it replaces from ferromagnetic solid Co, which needn't be in equilibrium with this compound.", "search": "One Co atom was replaced in each of 3 of its planes. At each site, PET-MAD relaxed 32 starts up to 1.5 Å off the site, and DFT the lowest one or two that stayed within 2.4 Å of it and left the other atoms on theirs. Any structure in which whole planes of the film had slid was set aside, even if lower, since these values are for the unfaulted film. The guest may be lower between the atoms, on top of the face, or where a neighbour has filled the site, none of which is sought here, and nor is any barrier.", "known_errors": ["Our check against measurements, mostly quoted ones, had only lone atoms in pure metals, with no halogen and only two on a lattice site. It added the interstitials' zero-point energies. For the deepest H's energy against the enthalpy of solution in the bulk, in 14 cases (H), rev-vdW-DF2 was off by a mean 0.11 eV (24% of their mean size), and by 21% in the changes between them, which met our mark. The first figure is 42% in RPBE, 52% in BEEF-vdW and 23% in r²SCAN+rVV10. For the face's state against the deepest, beside the enthalpy of segregation, in 15 cases (C, S, Si and H), rev-vdW-DF2 was off by a mean 0.29 eV (23% of their mean size), and by 56% in the changes between them, which missed our mark. The first figure is 25% in RPBE, 25% in BEEF-vdW and 30% in r²SCAN+rVV10. Those on a lattice site were off by 0.70 eV (50%) and 0.75 eV (79%), against measurements that we had marked beforehand as weak.", "In random samples, the differences between a case's states and tops moved by a mean 0.01 eV (1% of their mean size) and at most 0.10 eV, in 174 cases, with two more k-points each way in rev-vdW-DF2. Lone atoms' formation energies then moved by a mean 0.01 eV (1% of their mean size) and at most 0.14 eV, in 171 cases. The Bader charges' grid wasn't tested.", "Our DFT code, a second code with its own datasets, differed on the energies between states and tops by a mean 0.02 eV (1% of their mean size) and at most 0.14 eV, in 122 cases, and in r²SCAN+rVV10 by a mean 0.02 eV (1% of their mean size) and at most 0.15 eV, in 122 cases. It didn't repeat the formation energies.", "On lattice sites, a larger slab moved those differences in rev-vdW-DF2 by a mean 0.11 eV (13% of their mean size) and at most 0.53 eV, in 18 cases, and the formation energies by a mean 0.09 eV (5% of their mean size) and at most 0.59 eV, in 20 cases.", "Between the atoms, a larger slab moved those differences in rev-vdW-DF2 by a mean 0.08 eV (4% of their mean size) and at most 0.37 eV, in 9 cases, and the formation energies by a mean 0.05 eV (4% of their mean size) and at most 0.20 eV, in 9 cases.", "With three times the starts, on the same potential, 1 of 119 states and 1 of 15 tops were new or over 0.05 eV lower."], "sites": [{"site_under_the_outermost_atoms_Å": 0.0, "the_guest_lies": "beside or over the vacancy, rather than in it", "formation_energy_eV": {"rev-vdW-DF2": -1.46, "RPBE": -0.93, "BEEF-vdW": -1.29, "r²SCAN+rVV10": -1.55, "range": "0.62 eV, 47% of their mean size", "signs": "agree"}, "energy_over_that_at_3.8_Å_eV": {"rev-vdW-DF2": -3.21, "RPBE": -3.02, "BEEF-vdW": -3.17, "r²SCAN+rVV10": -3.31, "range": "0.29 eV, 9% of their mean size", "signs": "agree"}, "in_rev-vdW-DF2": {"move_off_the_site_Å": 1.05, "height_over_the_clean_face's_outermost_atoms_Å": 1.05, "nearest_neighbours_Å": {"Si": [2.8, 2.8, 2.8, 2.8, 3.12, 3.12]}, "bader_charge_e": 0.27, "largest_move_of_a_film_atom_Å": 0.35, "it_and_its_neighbours_Å": "In 0.00 0.00 1.05; Si -2.62 -0.06 0.08; Si -0.82 2.50 0.08; Si 0.83 -2.49 0.08; Si 2.63 0.06 0.08; Si -0.74 -1.05 -1.79; Si 0.75 1.05 -1.80"}}, {"site_under_the_outermost_atoms_Å": 1.9, "outcome": "No minimum was found with the guest on that site. DFT's starts ended 2 with one of the film's atoms moved by over 1.5 Å."}, {"site_under_the_outermost_atoms_Å": 3.8, "the_guest_lies": "in the site", "formation_energy_eV": {"rev-vdW-DF2": 1.75, "RPBE": 2.09, "BEEF-vdW": 1.88, "r²SCAN+rVV10": 1.76, "range": "0.34 eV, 18% of their mean size", "signs": "agree"}, "in_rev-vdW-DF2": {"move_off_the_site_Å": 0.33, "height_over_the_clean_face's_outermost_atoms_Å": -3.46, "nearest_neighbours_Å": {"Si": [2.65, 2.65, 2.65, 2.65, 2.65, 2.65, 2.75, 2.75]}, "bader_charge_e": 0.01, "largest_move_of_a_film_atom_Å": 0.64, "it_and_its_neighbours_Å": "In 0.00 0.00 -3.46; Si 0.90 -2.47 -3.77; Si -0.90 2.47 -3.76; Si -2.63 0.03 -3.76; Si 2.63 -0.02 -3.76; Si -0.84 -1.18 -1.25; Si 0.84 1.19 -1.25; Si -0.82 -1.17 -5.81; Si 0.83 1.17 -5.81"}}], "run_times": ["rev-vdW-DF2 single points on a crystal at several volumes in VASP, 2 runs (2 to 3 atoms): 390 to 432 s each on 16 vCPUs (AMD EPYC).", "RPBE single points on a crystal at several volumes in VASP, 2 runs (2 to 3 atoms): 37 to 76 s each on 16 vCPUs (AMD EPYC).", "BEEF-vdW single points on a crystal at several volumes in VASP, 2 runs (2 to 3 atoms): 399 to 445 s each on 16 vCPUs (AMD EPYC).", "r²SCAN+rVV10 single points on a crystal at several volumes in VASP, 2 runs (2 to 3 atoms): 148 to 214 s each on 16 vCPUs (AMD EPYC).", "a search with the learned potential PET-MAD, 4 runs (72 atoms): 59 to 123 s each on 16 vCPUs (AMD EPYC, Intel Xeon).", "rev-vdW-DF2 relaxation of a slab in VASP, with the learned potential PET-MAD choosing the steps, 6 runs (72 atoms): 326 to 1,024 s each on 16 vCPUs (AMD EPYC).", "rev-vdW-DF2 single point on a slab in VASP, with Bader's charges by critic2, 3 runs (72 atoms): 473 to 645 s each on 16 vCPUs (AMD EPYC).", "RPBE, BEEF-vdW and r²SCAN+rVV10 single points on a slab in VASP, 3 runs (72 atoms): 2,186 to 2,915 s each on 16 vCPUs (AMD EPYC).", "rev-vdW-DF2 test for spin in VASP, 3 runs (72 atoms): 885 to 1,066 s each on 16 vCPUs (AMD EPYC).", "rev-vdW-DF2 relaxation of a molecule, and its single points in four functionals, in VASP, 2 runs (2 to 4 atoms): 132 to 344 s each on 16 vCPUs (AMD EPYC)."]}